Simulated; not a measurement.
{"formula": "TlCuPu2S4", "space_group": "Cmcm", "property": "Bader charges", "method": {"name": "r²SCAN, with Bader's analysis of the density", "program": "our DFT code", "known_error": "In our tests on over 100 crystals, our DFT code's and VASP's mean charges of an element differed by 0.01 e in the median, and by about 0.3 e at most, in perchlorates, where our DFT code's match a calculation with all the electrons."}, "notes": ["Sites are numbered by element in the order of the structure's list, and are given only where an element's atoms differ by 0.05 e or more.", "A Bader charge is not an oxidation state: in a salt it's usually smaller, and in an alloy it also counts how the atoms share the space.", "Our own script averages the atoms' charges, and gives any maximum of the density on a bond between two like atoms of a non-metal or metalloid to those atoms.", "The values leave out spin–orbit coupling.", "The remaining notes are on the crystal's structure and ground state.", "A partly filled 5f shell has several states in r²SCAN, and a calculation can end in one that is up to 0.1 eV per atom above the lowest, with another gap and another ranking of the magnetic orders.", "r²SCAN puts the filled 5f levels of plutonium too high and the empty ones too low, so the real gap may be much wider than r²SCAN's.", "r²SCAN can choose the wrong magnetic order, or give one to a crystal that really has none."], "caution": "The crystal's structure or ground state is in some doubt; see the notes after the results.", "values": {"mean_charges_e": {"Tl": 0.66, "Cu": 0.47, "Pu": 1.79, "S": -1.18}, "charges_of_unlike_sites_e": {"S1": -1.28, "S2": -1.1, "S3": -1.17}, "mean_basin_volumes_Å3": {"Tl": 29.7, "Cu": 13.3, "Pu": 20.5, "S": 27.3}}, "structure": {"cell": {"a": 4.018, "b": 13.968, "c": 13.765}, "sites": [["Tl", "4c", 0, 0.1066, 0.25], ["Cu", "4c", 0, 0.8362, 0.25], ["Pu", "8f", 0, 0.3674, 0.0594], ["S", "4a", 0, 0, 0], ["S", "4c", 0, 0.4278, 0.25], ["S", "8f", 0, 0.2589, 0.6127]], "relaxed_in": "r²SCAN", "starting_structure": "a calculated one from the Alexandria database"}, "ground_state": {"method": "r²SCAN", "program": "our DFT code", "energy_above_hull_meV_per_atom": 0, "magnetic_order": "antiferromagnetic"}, "notes_on_the_results": {"notes": ["The remaining notes are on the crystal's structure and ground state.", "The ground state's moments on plutonium are the spins alone, without the orbital moments that spin–orbit coupling brings. The real moments on plutonium, and their order, may be quite different, or they may vanish.", "The ground state's band edges weren't searched for again with spin–orbit coupling, so its gap with that may be too wide."]}, "run_times": {"this_property": ["Our DFT code, r²SCAN single point with Bader charges (32 atoms, 120 k-points, spin-polarised): 12 min on 16 vCPUs (Intel Xeon)."]}}